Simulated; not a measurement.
{"formula": "AlVO4", "space_group": "P6_3mc", "property": "effective masses", "method": {"name": "r²SCAN without spin–orbit coupling or phonons, as the bare bands' conductivity masses, averaged over each edge's carriers at 300 K", "program": "The DFT code and BoltzTraP2 26.3.1"}, "notes": ["A carrier's mass is the harmonic mean over directions.", "The distance to the next band is the least at one k-point, among the states within 0.1 eV of the edge.", "The remaining notes are on the crystal's structure and ground state.", "In our tests on thirteen oxides of pentavalent V, the gap in r²SCAN was from 13% narrower than the measured one to 30% wider, and more often wider."], "caution": "Some of these results are doubtful; see the notes after them.", "structure": {"cell": {"a": 5.624, "c": 9.169}, "sites": [["Al", "2b", "1/3", "2/3", 0], ["V", "2b", "1/3", "2/3", 0.3754], ["O", "2b", "1/3", "2/3", 0.1903], ["O", "6c", 0.4977, 0.5023, 0.4369]], "relaxed_in": "r²SCAN", "starting_structure": "a calculated one from the Open Quantum Materials Database"}, "values": {"electron_mass_mₑ": 3.9, "electron_masses_by_direction_mₑ": {"in the ab plane": 5.0, "along c": 2.7}, "electron_density_of_states_mass_mₑ": 7.1, "effective_density_of_conduction_states_at_300_K_per_cm3": 4.8e+20, "conduction_bottom_at": "M", "distance_to_the_next_conduction_band_eV": 0.07, "hole_mass_mₑ": 2.4, "hole_masses_by_direction_mₑ": {"in the ab plane": 2.6, "along c": 2.2}, "hole_density_of_states_mass_mₑ": 11, "effective_density_of_valence_states_at_300_K_per_cm3": 9.5e+20, "valence_top_at": "Γ", "distance_to_the_next_valence_band_eV": 0.0}, "ground_state": {"method": "r²SCAN", "program": "dft", "energy_above_hull_meV_per_atom": 39, "magnetic_order": "none"}, "notes_on_the_results": {"notes": ["The valence band comes within 0.02 eV of its top at M too.", "Two bands meet at the valence top.", "The remaining notes are on the crystal's structure and ground state.", "The crystal lies 39 meV per atom above another structure of this formula, one from the Materials Project in space group P-1."], "on_the_method": {"known_error": "We have no test on bands as narrow as its electrons', whose masses depend strongly on the functional, and whose real carriers often hop as small polarons, while in our tests the holes' masses of nine semiconductors were 13% off HSE06's."}}, "run_times": {"this_property": ["r²SCAN single point with band energies (12 atoms, 48 k-points, bands at 30 k-points): 9 s on 4 vCPUs (AMD EPYC).", "r²SCAN single point with band energies, 4 runs (12 atoms, 48 k-points): from 12 s (bands at 189 k-points) to 18 s (bands at 320 k-points) on 16 vCPUs (AMD EPYC), summing to 59 s.", "BoltzTraP2, band interpolation and Boltzmann transport (12 atoms, 10 bands, 369 irreducible k-points): 8 s on 4 vCPUs (AMD EPYC).", "Together these used 17 vCPU-minutes."]}}